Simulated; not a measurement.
{"series": "Core levels after a step on α-cristobalite SiO₂(101) with 4.9 single silanols per nm²: first SiL₄ binds at O–H and loses L as HL; and in this step H₂O replaces the grafted group's L with OH, releasing HL", "what_changes": "the ligand L", "about": "These values are gathered from the members' own records, and the series may have further members that aren't given here. A pair of members is compared in the methods that have both. The methods disagree on it if two put it in opposite orders, each by more than any stated margin, and it's otherwise too close to tell if one is within that margin. Signs are counted likewise. A percentage is null where the mean size is within the margin. Agreement between methods doesn't show that they're right.", "quantities": [{"quantity": "Si 2p3/2 binding energy from the clean face's vacuum level, in eV", "methods_and_checks": ["Plane-wave PAW DFT in VASP 6.6.1, as the difference of total energies with and without a core hole, corrected on a surface for the hole's periodic images. Each functional takes the same structure, which r²SCAN+rVV10 in our DFT code relaxed, mostly from a learned potential's proposal. Each element's binding energies are tied to one measured line, so the functionals' agreement on their size shows little, and it's their changes between members that test them. The runs have a frozen core, and on our test molecules r²SCAN's 2p shifts of Al, Si, P and S were on average 6 to 7% larger than all-electron PySCF's, by up to 0.6 eV, and some metals' were off by as large a share or more. A small shift whose initial- and final-state parts nearly cancel can be off by a larger one. A member with unlike atoms of an element gives the sort that its note names. Unless the quantity names an element, that atom can be of another element from one member to the next, as the one that binds comes first. Outside metals each face has its own zero, its vacuum level, so a change of binding energy between faces includes that of their potentials, and spectra wouldn't show it as it stands. Members can differ in their site and coverage, and their own records have the known errors."], "members": [{"member": "Cl", "note": "2p3/2 of Si in Cl2HOSi, bonded to O and 2 Cl, and to O of the surface; its sort is unchecked against measurements", "r²SCAN": 109.1, "HSE06": 109.16, "PBEsol": 108.85}, {"member": "OEt", "note": "2p3/2 of Si in C4H11O3Si, bonded to 3 O, and to O of the surface; its sort is unchecked against measurements", "r²SCAN": 108.44, "HSE06": 108.49, "PBEsol": 108.24}], "agreement": {"margin": 0.1, "all methods": {"on_each_member's_sign": {"agree": 2, "disagree": 0}, "on_each_pair's_order": {"agree": 1, "disagree": 0}}, "HSE06 against r²SCAN": {"on_each_member's_sign": {"agree": 2, "disagree": 0}, "on_each_pair's_order": {"agree": 1, "disagree": 0}, "mean_difference": 0.055, "mean_absolute_difference_as_percent_of_the_mean_size": 0.1, "mean_absolute_difference_in_changes_between_members_as_percent_of_their_mean_size": 1.5}, "PBEsol against r²SCAN": {"on_each_member's_sign": {"agree": 2, "disagree": 0}, "on_each_pair's_order": {"agree": 1, "disagree": 0}, "mean_difference": -0.225, "mean_absolute_difference_as_percent_of_the_mean_size": 0.2, "mean_absolute_difference_in_changes_between_members_as_percent_of_their_mean_size": 7.6}}}, {"quantity": "O 1s binding energy from the clean face's vacuum level, in eV", "methods_and_checks": ["Plane-wave PAW DFT in VASP 6.6.1, as the difference of total energies with and without a core hole, corrected on a surface for the hole's periodic images. Each functional takes the same structure, which r²SCAN+rVV10 in our DFT code relaxed, mostly from a learned potential's proposal. Each element's binding energies are tied to one measured line, so the functionals' agreement on their size shows little, and it's their changes between members that test them. The runs have a frozen core, and on our test molecules r²SCAN's 2p shifts of Al, Si, P and S were on average 6 to 7% larger than all-electron PySCF's, by up to 0.6 eV, and some metals' were off by as large a share or more. A small shift whose initial- and final-state parts nearly cancel can be off by a larger one. A member with unlike atoms of an element gives the sort that its note names. Unless the quantity names an element, that atom can be of another element from one member to the next, as the one that binds comes first. Outside metals each face has its own zero, its vacuum level, so a change of binding energy between faces includes that of their potentials, and spectra wouldn't show it as it stands. Members can differ in their site and coverage, and their own records have the known errors."], "members": [{"member": "Cl", "note": "1s of O in Cl2HOSi, bonded to H and Si; its sort is unchecked against measurements", "r²SCAN": 538.53, "HSE06": 538.53, "PBEsol": 538.5}, {"member": "OEt", "note": "1s of O in C4H11O3Si, bonded to H and Si; its sort is unchecked against measurements", "r²SCAN": 538.85, "HSE06": 538.83, "PBEsol": 538.82}], "agreement": {"margin": 0.1, "all methods": {"on_each_member's_sign": {"agree": 2, "disagree": 0}, "on_each_pair's_order": {"agree": 1, "disagree": 0}}, "HSE06 against r²SCAN": {"on_each_member's_sign": {"agree": 2, "disagree": 0}, "on_each_pair's_order": {"agree": 1, "disagree": 0}, "mean_difference": -0.01, "mean_absolute_difference_as_percent_of_the_mean_size": 0.0, "mean_absolute_difference_in_changes_between_members_as_percent_of_their_mean_size": 6.2}, "PBEsol against r²SCAN": {"on_each_member's_sign": {"agree": 2, "disagree": 0}, "on_each_pair's_order": {"agree": 1, "disagree": 0}, "mean_difference": -0.03, "mean_absolute_difference_as_percent_of_the_mean_size": 0.0, "mean_absolute_difference_in_changes_between_members_as_percent_of_their_mean_size": 0.0}}}, {"quantity": "shift from the substrate's own line, of a surface atom that the species has changed, in eV", "methods_and_checks": ["Plane-wave PAW DFT in VASP 6.6.1, as the difference of total energies with and without a core hole, corrected on a surface for the hole's periodic images. Each functional takes the same structure, which r²SCAN+rVV10 in our DFT code relaxed, mostly from a learned potential's proposal. Each element's binding energies are tied to one measured line, so the functionals' agreement on their size shows little, and it's their changes between members that test them. The runs have a frozen core, and on our test molecules r²SCAN's 2p shifts of Al, Si, P and S were on average 6 to 7% larger than all-electron PySCF's, by up to 0.6 eV, and some metals' were off by as large a share or more. A small shift whose initial- and final-state parts nearly cancel can be off by a larger one. A member with unlike atoms of an element gives the sort that its note names. Unless the quantity names an element, that atom can be of another element from one member to the next, as the one that binds comes first. Outside metals each face has its own zero, its vacuum level, so a change of binding energy between faces includes that of their potentials, and spectra wouldn't show it as it stands. Members can differ in their site and coverage, and their own records have the known errors."], "members": [{"member": "Cl", "note": "1s of surface O bonded to Si, and to Si of the species; its sort is unchecked against measurements", "r²SCAN": 0.2, "HSE06": 0.19, "PBEsol": 0.2}, {"member": "OEt", "note": "1s of surface O bonded to Si, and to Si of the species; its sort is unchecked against measurements", "r²SCAN": 0.11, "HSE06": 0.1, "PBEsol": 0.12}], "agreement": {"margin": 0.1, "all methods": {"on_each_member's_sign": {"agree": 1, "disagree": 0, "too_close_to_tell": 1}, "on_each_pair's_order": {"agree": 0, "disagree": 0, "too_close_to_tell": 1}}, "HSE06 against r²SCAN": {"on_each_member's_sign": {"agree": 1, "disagree": 0, "too_close_to_tell": 1}, "on_each_pair's_order": {"agree": 0, "disagree": 0, "too_close_to_tell": 1}, "mean_difference": -0.01, "mean_absolute_difference_as_percent_of_the_mean_size": 6.5, "mean_absolute_difference_in_changes_between_members_as_percent_of_their_mean_size": null}, "PBEsol against r²SCAN": {"on_each_member's_sign": {"agree": 2, "disagree": 0}, "on_each_pair's_order": {"agree": 0, "disagree": 0, "too_close_to_tell": 1}, "mean_difference": 0.005, "mean_absolute_difference_as_percent_of_the_mean_size": 3.2, "mean_absolute_difference_in_changes_between_members_as_percent_of_their_mean_size": null}}}]}